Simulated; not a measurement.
{"formula": "Li2ZnSnSe4", "space_group": "Pc", "property": "Seebeck coefficient against doping and temperature", "of": {"carriers": "holes"}, "method": {"name": "Boltzmann equation at a constant relaxation time, on r²SCAN's bands with spin–orbit coupling", "program": "The DFT code and BoltzTraP2 26.3.1", "known_error": "In our only tests with gaps over 1 eV in r²SCAN, on three oxides and TiCoSb, whose gaps reach 2.2 eV, it fell short of all 14 measured coefficients, typically by a third. Our checks add no k-points between the lines that a note describes, so a value can occasionally be off by several times what they show, above all where many bands cross near an edge, as in a supercell."}, "notes": ["Each mass is that of one parabolic band with as many holes and the same conductivity or Seebeck coefficient.", "The values without an axis are for grains of all orientations side by side. In so low a symmetry the axes are the conductivity's principal ones, which are found anew at each doping and temperature.", "While one sign of carrier conducts, the coefficient depends on how the relaxation time changes with energy, and not on its length. The second set of values has scattering in proportion to the density of states, which in doped crystals missed measurements by more, nearly always falling short, and sometimes had the wrong sign.", "The highest power factor is sought among the dopings of 10¹⁷ to 10²¹ per cm³ that give the coefficient the carriers' own sign, and leave the Fermi level within 0.5 eV of the gap.", "Doping only moves the Fermi level in the static crystal's bands, which is crude at 10²¹ per cm³. Phonon drag and polarons are left out, and whether the crystal can be so doped or so heated isn't calculated.", "The remaining notes are on the crystal's structure and ground state.", "The gap in r²SCAN is typically 20 to 30% too narrow, by our tests."], "values": {"net_doping_per_cm3": [1e+18, 1e+19, 1e+20, 1e+21], "seebeck_coefficient_microvolt_per_K": {"300 K": [510, 317, 159, 48], "600 K": [632, 435, 247, 89], "900 K": [692, 494, 299, 123]}, "seebeck_coefficient_with_scattering_by_density_of_states_microvolt_per_K": {"300 K": [416, 226, 85, 12], "600 K": [541, 345, 166, 33], "900 K": [609, 412, 221, 58]}, "seebeck_coefficient_by_axis_microvolt_per_K": {"best conducting": {"300 K": [485, 293, 138, 55], "600 K": [611, 414, 229, 103], "900 K": [676, 478, 284, 138]}, "second": {"300 K": [529, 337, 174, 44], "600 K": [650, 453, 262, 82], "900 K": [709, 511, 316, 114]}, "third": {"300 K": [542, 348, 175, 44], "600 K": [644, 446, 253, 80], "900 K": [692, 494, 298, 114]}}, "conductivity_over_relaxation_time_1e18_per_ohm_m_s": {"300 K": [0.027, 0.26, 2.3, 19], "600 K": [0.022, 0.22, 2.1, 17], "900 K": [0.018, 0.18, 1.8, 14]}, "conductivity_over_relaxation_time_by_axis_1e18_per_ohm_m_s": {"best conducting": {"300 K": [0.04, 0.39, 3.0, 20], "600 K": [0.027, 0.27, 2.5, 19], "900 K": [0.021, 0.21, 2.0, 16]}, "second": {"300 K": [0.022, 0.22, 2.1, 19], "600 K": [0.021, 0.21, 2.1, 17], "900 K": [0.019, 0.19, 1.9, 15]}, "third": {"300 K": [0.018, 0.18, 1.8, 16], "600 K": [0.017, 0.17, 1.7, 14], "900 K": [0.015, 0.15, 1.4, 11]}}, "undoped_seebeck_coefficient_microvolt_per_K": {"900 K": -330}, "undoped_seebeck_coefficient_with_scattering_by_density_of_states_microvolt_per_K": {"900 K": -866}, "undoped_seebeck_coefficient_by_axis_microvolt_per_K": {"best conducting": {"900 K": -715}, "second": {"900 K": -287}, "third": {"900 K": 317}}, "undoped_conductivity_over_relaxation_time_1e18_per_ohm_m_s": {"900 K": 2.3e-05}, "undoped_conductivity_over_relaxation_time_by_axis_1e18_per_ohm_m_s": {"best conducting": {"900 K": 2.9e-05}, "second": {"900 K": 2.3e-05}, "third": {"900 K": 1.6e-05}}, "undoped_carriers_of_each_sign_per_cm3": {"900 K": 460000000000000.0}, "fermi_level_below_the_valence_band_top_eV": {"300 K": [-0.08, -0.02, 0.06, 0.22], "600 K": [-0.24, -0.12, 0.01, 0.2], "900 K": [-0.42, -0.25, -0.06, 0.17]}, "conductivity_mass_in_electron_masses": {"300 K": [1.1, 1.1, 1.2, 1.5], "600 K": [1.3, 1.3, 1.4, 1.7], "900 K": [1.6, 1.6, 1.6, 2.0]}, "seebeck_mass_in_electron_masses": {"300 K": [1.1, 1.2, 1.4, 1.6], "600 K": [1.5, 1.5, 1.5, 1.6], "900 K": [1.5, 1.6, 1.6, 1.6]}, "highest_power_factor_over_relaxation_time_1e10_W_per_m_K2_s": {"300 K": 6.6, "600 K": 16, "900 K": 24}, "doping_at_that_power_factor_per_cm3": {"300 K": 3e+20, "600 K": 4e+20, "900 K": 5e+20}, "seebeck_coefficient_at_that_power_factor_microvolt_per_K": {"300 K": 110, "600 K": 150, "900 K": 167}, "gap_of_these_bands_eV": 1.97}, "structure": {"cell": {"a": 6.732, "b": 7.068, "c": 10.738, "beta": 128.78}, "sites": [["Li", "2a", 0, 0.1598, 0], ["Li", "2a", 0.2534, 0.335, 0.755], ["Zn", "2a", 0.7475, 0.3249, 0.2509], ["Sn", "2a", 0.4995, 0.1729, 0.5028], ["Se", "2a", 0.1166, 0.1822, 0.4982], ["Se", "2a", 0.382, 0.3277, 0.2515], ["Se", "2a", 0.6275, 0.1673, 0.0086], ["Se", "2a", 0.8689, 0.3455, 0.7507]], "relaxed_in": "r²SCAN", "starting_structure": "a measured one from the Crystallography Open Database"}, "ground_state": {"method": "r²SCAN", "program": "dft", "energy_above_hull_meV_per_atom": 0, "magnetic_order": "none"}, "notes_on_the_results": {"notes": ["The bands have a gap of 1.97 eV, against a gap of 2.07 eV without spin–orbit coupling.", "Within 0.3 eV of their top, the valence bands have maxima at Γ (one valley) and at Γ (one valley, 0.07 eV lower).", "The sums count the calculated bands' states within 1.2 eV of the band edges, with BoltzTraP2's limit on the Fermi function's argument (fd._FD_XMAX) set to 60. For the second set, our script finds the mean squared velocity at each energy in bins of 0.005 meV, on up to eight randomly shifted k-meshes.", "BoltzTraP2 interpolated the bands from 564 k-points that symmetry leaves distinct, and misses further points near the edges by about 1 meV. The crystal's lattice planes lie up to 8.4 Å apart, so each k-point near a band edge was put on a line of 12 across the zone, at right angles to those planes. As a check, the sums were repeated with lines of half as many, and with a Fourier series that is smoother from one line to the next, each time with other random shifts. That changes the given tables of Seebeck coefficients and conductivities by 5% or less, with a coefficient's size taken as at least 86 μV/K and at most 500.", "The undoped values hang on the gap, and the coefficient above all on the assumption that electrons and holes have the same relaxation time. At 900 K they hold only for a perfect crystal, since a real one's defects can outnumber so few carriers. At 300 and 600 K so few carriers cross the gap that they aren't given."]}, "run_times": {"this_property": ["r²SCAN+SOC single point with band energies, 3 runs (16 atoms, 36 k-points): from 27 s (bands at 40 k-points) to 1.7 min (bands at 33 k-points) on 16 vCPUs, summing to 3.5 min.", "r²SCAN+SOC single point with band energies, 2 runs (16 atoms, 36 k-points, bands at 197 k-points): 4.8 to 5.2 min each on 16 vCPUs (Intel Xeon).", "BoltzTraP2, band interpolation and Boltzmann transport, 3 runs (16 atoms, 22 bands): from 15 s to 18 s (both of those: 564 irreducible k-points) on 4 vCPUs (Intel Xeon), summing to 48 s.", "BoltzTraP2, band interpolation and search for valleys (16 atoms, 22 bands, 176 irreducible k-points): 3 s on 4 vCPUs (AMD EPYC).", "Together these used 3.7 vCPU-hours."]}}